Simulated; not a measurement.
{"formula": "Sr4Ca3Sn3N2", "space_group": "Cmmm", "property": "surface energy and work function", "of": {"face": "(0 2 1)", "termination": "half a plane of Sn, with Sr at 0.52 Å beneath it as cut"}, "method": {"name": "r²SCAN on a slab", "program": "dft", "known_error": "In our r²SCAN tests, work functions were 0.2 eV too low on average and up to 0.7 (37 faces of 16 crystals), and five elements' mean surface energies within 21% of measurement; compounds' are untested."}, "notes": ["The surface stress is rough: in our test on one face of a metal, it went from 0.8 to 1.9 N/m with the mesh and the thickness.", "The cut leaves half of one plane on each side, and a face that ends in a whole plane can have very different values.", "The slab is bare and stoichiometric. A learned potential (PET-OMat) chose its cut and starting positions, from which r²SCAN relaxed it. A reconstruction may have been missed, and no other thickness was tried.", "The values leave out spin–orbit coupling."], "caution": "The crystal's structure or ground state is in some doubt; see the notes after the results.", "structure": {"cell": {"a": 4.881, "b": 25.089, "c": 5.271}, "sites": [["Sr", "4i", 0, 0.1963, 0], ["Sr", "4j", 0, 0.0945, 0.5], ["Ca", "2a", 0, 0, 0], ["Ca", "4i", 0, 0.4079, 0], ["Sn", "2c", 0.5, 0, 0.5], ["Sn", "4j", 0, 0.2897, 0.5], ["N", "4i", 0, 0.0993, 0]], "relaxed_in": "r²SCAN", "starting_structure": "a calculated one from the Open Quantum Materials Database", "slab": {"atoms": 72, "thickness_A": 14.6, "surface_cell": {"a": 9.76, "b": 13.82, "gamma": 100.2}}}, "values": {"surface_energy_J_per_m2": 0.85, "work_function_eV": 2.66, "tensile_surface_stress_averaged_over_directions_N_per_m": 0.9, "outer_atoms_move_out_from_slab_middle_A": {"Sn": -0.28}}, "ground_state": {"method": "r²SCAN", "program": "dft", "energy_above_hull_meV_per_atom": 2, "magnetic_order": "none"}, "notes_on_the_results": {"notes": ["The cut breaks 12.0 Sr–Sn (3.40 to 3.61 Å), 6.0 Ca–Sn (3.50 to 3.59 Å) and 3.0 Sr–N (2.64 Å) bonds per nm², besides 3.0 Ca–Sn (3.97 Å) contacts, for the two new faces together.", "Another cut of this face gives 0.75 J/m², as the mean of its two sides.", "The remaining notes are on the crystal's structure and ground state.", "The ground state's bands, in r²SCAN, touch or overlap only slightly, and that functional can close a real gap."]}, "run_times": {"this_property": ["The learned potential PET-OMat, first guess at the structure, which DFT may not use (12 atoms): 9 s on 4 vCPUs (Intel Xeon).", "The learned potential PET-OMat, screening and relaxations of candidate slabs, 3 runs (at most 112 atoms): from 26 s (1 face) to 5.2 min (15 faces) on 16 vCPUs, summing to 6.8 min.", "r²SCAN relaxation in a fixed cell, 5 runs (cell with vacuum): from 15 s (12 atoms, 56 k-points, 5 steps) to 2.6 min (72 atoms, 12 k-points, 6 steps) on 16 vCPUs, summing to 6.5 min.", "r²SCAN single point, 9 runs: from 14 s (12 atoms, 132 k-points, cell with vacuum) to 3.0 min (72 atoms, 24 k-points, cell with vacuum) on 16 vCPUs, summing to 9.0 min.", "Together these used 6.0 vCPU-hours.", "These runs were for 5 cuts of its faces together."]}}